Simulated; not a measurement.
{"formula": "CuGa5Te8", "space_group": "C2", "property": "piezoelectric response", "method": {"name": "r²SCAN+rVV10, from the Berry phases and stresses of strained cells, the Born charges and the vibrations at Γ, at 0 K, with the response to a field in r²SCAN", "program": "dft", "known_error": "In our tests of r²SCAN on three crystals like wurtzite, d₃₃ was 2 to 20% from the measured one, and a soft crystal's coefficients, or those whose electrons' and atoms' parts largely cancel, can be much further off."}, "notes": ["The coefficients are the independent ones of one domain, in Voigt's notation, with x along a and y in the plane of a and b. e is for a held strain, and d for a free crystal. Both change sign in the inverted crystal.", "The remaining notes are on the crystal's structure and ground state.", "The ground state's two gaps alone don't show whether spin–orbit coupling has inverted the bands.", "r²SCAN+rVV10 puts Cu's and Ag's filled d levels too high, so such a compound's gap is typically 0.6 to 1.1 eV too narrow, and can close.", "With spin–orbit coupling a gap in r²SCAN+rVV10 is usually too narrow, unless the bands are inverted, so it needn't be nearer the real one than the gap without."], "caution": "Some of these results are doubtful; see the notes after them.", "values": {"largest_longitudinal_e_C_per_m2": 0.05, "largest_longitudinal_d_pC_per_N": 0.9, "largest_shear_d_pC_per_N": 2.2, "size_of_hydrostatic_d_pC_per_N": 0.1, "largest_longitudinal_g_mV_m_per_N": 7.7, "largest_thickness_coupling_k2_percent": 0.0, "largest_shear_thickness_coupling_k2_percent": 0.1, "largest_clamped_film_e31f_C_per_m2": 0.07, "largest_harvesting_figure_GPa": 0.05, "e_C_per_m2": {"e14": 0.03, "e16": -0.01, "e21": -0.07, "e22": 0.01, "e23": 0.06, "e25": 0.01, "e34": 0.02, "e36": 0.03}, "d_pC_per_N": {"d14": 1.1, "d16": -0.3, "d21": -1.1, "d22": 0.4, "d23": 0.8, "d25": 1.0, "d34": 0.6, "d36": 1.1}, "elastic_constants_GPa": {"C11": 75.0, "C12": 28.5, "C13": 10.9, "C22": 58.5, "C23": 28.2, "C33": 74.9, "C44": 30.8, "C55": 14.9, "C66": 30.7, "C15": -0.1, "C25": 0.0, "C35": 0.0, "C46": 0.0}}, "structure": {"cell": {"a": 8.399, "b": 11.806, "c": 8.395, "beta": 89.92}, "sites": [["Cu", "2a", 0, 0, 0], ["Ga", "2a", 0, 0.4889, 0], ["Ga", "2b", 0, 0.0103, 0.5], ["Ga", "2b", 0, 0.4992, 0.5], ["Ga", "4c", 0.2368, 0.2496, 0.7531], ["Te", "4c", 0.0123, 0.6337, 0.7523], ["Te", "4c", 0.0224, 0.1303, 0.2427], ["Te", "4c", 0.2417, 0.8684, 0.9858], ["Te", "4c", 0.2468, 0.8667, 0.5192]], "relaxed_in": "r²SCAN+rVV10", "starting_structure": "a guess, made by putting other elements into another crystal's structure, and relaxing or resizing it with learned potentials"}, "ground_state": {"method": "r²SCAN+rVV10", "program": "dft", "energy_above_hull_meV_per_atom": 0, "magnetic_order": "none"}, "notes_on_the_results": {"notes": ["The longitudinal e is largest in size along (x, y, z) = (0.29, 0.61, 0.74), at +0.05 C/m². Of that, −0.40 comes from the electrons with the atoms held, and +0.45 from the atoms' shifts.", "A plate's most nearly longitudinal thickness vibration has a coupling k² of under 0.1%, however the plate is cut. A shear thickness vibration's k² is up to 0.1%, with the normal along (x, y, z) = (0.68, 0.68, 0.28). Its motion is along (x, y, z) = (−0.49, 0.25, 0.83), with an e of 0.05 C/m² in size and a stiffness at zero field of 27.5 GPa. The static permittivity along that normal is 13.3.", "In a film that its substrate holds in the plane, the transverse coefficient e₃₁,f, which is the charge on its faces for a stretch in the plane, is up to 0.07 C/m² in size, with the film's normal along b. With that normal, e₃₁,f is −0.07 C/m² for a stretch along (x, y, z) = (0.99, 0.00, −0.11), against +0.06 for one across that. Of the −0.07, +0.46 comes from the electrons with the atoms held, and −0.53 from the atoms' shifts, to which the vibration at 172 cm⁻¹ (37% Te, 34% Ga and 29% Cu, by kinetic energy) gives −0.31. The harvesting figure e₃₁,f²/ε is under 0.1 GPa.", "In size, the largest longitudinal d is 0.9 pC/N, along (x, y, z) = (0.31, 0.64, 0.70). The largest voltage coefficient g of a plate with electrodes on its faces, which is d over the free crystal's permittivity, both along its normal, is 7.7 mV m/N, along (x, y, z) = (0.31, 0.63, 0.71). The largest shear coefficient of any cut is 2.2 pC/N in size, with the field along b, and the shear in the plane normal to the field. The hydrostatic coefficient, which is the polarisation that an equal pressure on all sides gives, is 0.1 pC/N in size. For a field along the polar axis, in whichever sense gives the larger result, the least of the three principal strain coefficients is −0.9 pC/N.", "No total e here reaches 0.1 C/m², and two programs' values can differ by 0.02 C/m², so e and the figures that follow from it are rough.", "Spin–orbit coupling may invert the bands, and these values, which leave it out, could then be far off.", "The remaining notes are on the crystal's structure and ground state.", "An estimate puts this formula's other structure higher. It rests on a stored DFT result in the DFT code's r²SCAN, shifted by a fit to the scale of the DFT code's r²SCAN+rVV10. Only the shift depends on a structure that a learned potential relaxed."]}, "run_times": {"this_property": ["r²SCAN+rVV10 finite-difference Γ-point phonons with their ground state (14 atoms, 5×5×5 k-mesh): 17 min on 16 vCPUs (Intel Xeon).", "r²SCAN DFPT permittivity and Born charges with their ground state (14 atoms, 5×5×5 k-mesh, further k-points of its own for the field's response): 10 min on 16 vCPUs (Intel Xeon).", "r²SCAN+rVV10 single point with Berry-phase polarisation, 9 runs (14 atoms, 294 k-points): 45 s to 1.9 min each on 16 vCPUs (Intel Xeon), summing to 11 min.", "Together these used 10 vCPU-hours."]}}